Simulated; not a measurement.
{"formula": "ZrPdAl2", "space_group": "Cmcm", "property": "Bader charges", "method": {"name": "r²SCAN, with Bader's analysis of the density", "program": "our DFT code", "known_error": "In our tests on over 100 crystals, our DFT code's and VASP's mean charges of an element differed by 0.01 e in the median, and by about 0.3 e at most, in perchlorates, where our DFT code's match a calculation with all the electrons."}, "notes": ["A Bader charge is not an oxidation state: in a salt it's usually smaller, and in an alloy it also counts how the atoms share the space.", "Our own script averages the atoms' charges, and gives any maximum of the density on a bond between two like atoms of a non-metal or metalloid to those atoms.", "Electrons between the atoms, as in an electride, count as an atom's unless the density has a maximum there."], "structure": {"cell": {"a": 4.23, "b": 9.914, "c": 6.502}, "sites": [["Zr", "4c", 0, 0.0727, 0.25], ["Pd", "4c", 0, 0.7927, 0.25], ["Al", "8f", 0, 0.3682, 0.0487]], "relaxed_in": "r²SCAN", "starting_structure": "a calculated one from the Alexandria database"}, "values": {"mean_charges_e": {"Zr": 1.42, "Pd": -3.09, "Al": 0.83}, "mean_basin_volumes_Å3": {"Zr": 15.7, "Pd": 28.5, "Al": 12.0}}, "ground_state": {"method": "r²SCAN", "program": "our DFT code", "energy_above_hull_meV_per_atom": 35, "magnetic_order": "none"}, "run_times": {"this_property": ["Our DFT code, r²SCAN single point with Bader charges (8 atoms, 648 k-points): 28 s on 4 vCPUs (AMD EPYC)."]}}